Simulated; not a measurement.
{"formula": "YMgZn4", "space_group": "P6/mmm", "property": "electric field gradients and quadrupole couplings", "method": {"name": "r²SCAN", "program": "dft", "known_error": "In our tests on 74 crystals, 83 quadrupole couplings of various elements lay typically 10% from the measured ones, and within 25% four times in five, though small ones can be far off."}, "notes": ["The gradients are for atoms at rest. Vzz is the tensor's principal value of largest size. A coupling is the size of eQVzz/h, for the isotope's tabulated quadrupole moment Q (Stone, IAEA, INDC(NDS)-0833, 2021)."], "caution": "Some of these results are doubtful; see the notes after them.", "structure": {"cell": {"a": 4.299, "c": 6.817}, "sites": [["Y", "1a", 0, 0, 0], ["Mg", "1b", 0, 0, 0.5], ["Zn", "4h", "1/3", "2/3", 0.2833]], "relaxed_in": "r²SCAN", "starting_structure": "a calculated one from the Alexandria database"}, "values": {"sites": {"Y": {"Vzz_1e21_V_per_m2": -2.73, "asymmetry": 0.0}, "Mg": {"Vzz_1e21_V_per_m2": -0.48, "asymmetry": 0.0, "isotope": "25Mg", "quadrupole_coupling_size_MHz": 2.33, "highest_NQR_line_MHz": 0.698}, "Zn": {"Vzz_1e21_V_per_m2": 4.24, "asymmetry": 0.0, "Vzz_axis": "along c", "isotope": "67Zn", "quadrupole_coupling_size_MHz": 12.5, "highest_NQR_line_MHz": 3.75}}}, "ground_state": {"method": "r²SCAN", "program": "dft", "energy_above_hull_meV_per_atom": 0, "magnetic_order": "none"}, "notes_on_the_results": {"notes": ["At Y and Mg, a coarser mesh of k-points may change the gradient by up to a quarter, or by 0.04 × 10²¹ V/m² where it is small."]}, "run_times": {"this_property": ["r²SCAN single point with electric field gradients, 2 runs (6 atoms): 17 s (2,250 k-points) and 27 s (4,332 k-points) on 4 vCPUs (AMD EPYC)."]}}